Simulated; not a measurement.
{"formula": "Co23B6", "space_group": "Fm-3m", "property": "dilute substitutional solute", "of": {"solute": "Al"}, "method": {"name": "r²SCAN supercell, relaxed in a fixed cell and corrected for its strain", "program": "dft", "known_error": "In pure non-magnetic metals, plain r²SCAN missed 22 measured heats of solution by 0.13 eV on average and up to 0.5, 32 changes of volume by 0.6 Å³ and up to 3.8, with transition metals' the worst, and 18 bindings with a vacancy by 0.07 eV and up to 0.2, and all three heats at saturation were 0.3 to 0.7 eV too high; no compound was checked; no magnet was checked in this functional."}, "notes": ["An element's sites are numbered in the order in which the structure lists them.", "The remaining notes are on the crystal's structure and ground state.", "r²SCAN puts the magnetic metals Cr, Fe and Co too low in energy beside many of their compounds, so one that has been made can seem unstable, most of all where that element is among its competing phases.", "r²SCAN can give a metal moments that are too large, or that the real one lacks, and can choose the wrong order."], "values": {"replaces": "Co", "site": ["Co", "8c", 0.25, 0.25, 0.25], "heat_of_solution_from_its_element_eV": -1.16, "chemical_potential_of_the_replaced_atom_for_that_heat_from_its_element_eV": 0.0, "heat_of_solution_at_saturation_eV": -0.08, "change_of_volume_Å3_per_solute_atom": 0.9}, "structure": {"cell": {"a": 10.373}, "sites": [["Co", "4a", 0, 0, 0], ["Co", "8c", 0.25, 0.25, 0.25], ["Co", "32f", 0.3798, 0.3798, 0.3798], ["Co", "48h", 0, 0.1706, 0.1706], ["B", "24e", 0.2759, 0, 0]], "relaxed_in": "r²SCAN", "starting_structure": "a measured one from the Crystallography Open Database"}, "ground_state": {"method": "r²SCAN", "program": "dft", "energy_above_hull_meV_per_atom": 34, "magnetic_order": "ferromagnetic"}, "notes_on_the_results": {"notes": ["One atom of Al took the place of one of Co or B in a ferromagnetic supercell of 116 atoms that repeats every 10.4 Å, and the atoms were relaxed in the fixed cell. Each of five unlike sites was calculated.", "Its heat of solution on Co2 is −1.16 eV, counted from fcc Al (space group Fm-3m), so dissolving it gives off heat. By these energies the host lies above a mixture of other phases, and so can't grow in equilibrium. The conditions that those would set stand in for its growth, with a chemical potential, counted from the element at 0 K, of 0.00 eV for Co. The heat would be −1.09 eV on Co1, −0.59 eV on Co4, −0.33 eV on Co3 and 1.72 eV on B. At saturation the heat on Co2 is −0.08 eV, with chemical potentials, counted from the elements at 0 K, of −1.07 eV for Al and 0.00 eV for Co, in equilibrium with elemental Co and solid CoAl from the Materials Project. With little or no cost even then, it may dissolve far beyond the dilute limit, or form a compound that isn't listed. The host lies 34 meV per atom above its competing phases of other formulas, and is taken as level with them for the chemical potentials, which is a convention: setting them by the host and some of those phases could move a heat by many times that much.", "With the Al on Co2, relaxing moves the nearest atoms: 4 Co by 0.07 Å outwards. The Al stays on the site, and as nearest neighbours has 16 Co at 2.40 to 2.85 Å. By the cell's stress and the host's bulk modulus, each atom of Al would swell the crystal by 0.9 Å³, or 10% of a mean atom's volume. The Al has next to no moment. It changes the crystal's net moment by −4.38 μB.", "On Co1 the Al would change the volume by +1.3 Å³, and has 12 Co at 2.52 Å and 6 B at 2.84 Å. On Co4 it would change the volume by +2.4 Å³, and has 2 B at 2.19 Å and 10 Co at 2.37 to 2.59 Å. On Co3 it would change the volume by +2.8 Å³, and has 3 B at 2.21 Å and 10 Co at 2.40 to 2.54 Å. On B it would change the volume by +11.9 Å³, and has 8 Co at 2.25 Å.", "No site between the atoms was calculated. Each cell was relaxed again after the Al had been pushed 0.3 Å off its place, so that no symmetry could hold it. That gained no more than 0.02 eV. A lower form may still have been missed. Zero-point motion and the entropy of vibrations are left out."]}, "run_times": {"this_property": ["Choice of a supercell, 2 runs: 2 s each on 16 vCPUs (AMD EPYC).", "r²SCAN single point (29 atoms, 8×8×8 k-mesh, spin-polarised): 36 s on 16 vCPUs (AMD EPYC).", "r²SCAN single point, 7 runs (spin-polarised): from 35 s (29 atoms, 8×8×8 k-mesh) to 14 min (116 atoms, 128 k-points) on 16 vCPUs (AMD EPYC), summing to 50 min.", "r²SCAN relaxation in a fixed cell, 15 runs (116 atoms, 3×3×3 k-mesh, spin-polarised): from 74 s (3 steps) to 16 min (5 steps) on 16 vCPUs (AMD EPYC), summing to 1.8 h.", "Together these used 42 vCPU-hours.", "Its runs, timed or not, include those on the perfect crystal, but not any shared ones behind its elements' energies and its competing phases."]}}